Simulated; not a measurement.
{"film": "amorphous In–Ga–Zn oxide (In:Ga:Zn = 2:1:1)", "defect": "one H in an oxygen vacancy", "method": "Plane-wave PAW DFT in VASP 6.6.1, with the potentials In_d, Ga_d_GW, Zn, O and H, at 450 eV, in a periodic amorphous cell of about 72 metal atoms, made self-consistent at the one k-point (¼, ¼, ¼). Each run begins with a rough one in PBEsol, which in a charged cell gives a BRMIX warning, as it starts from neutral atoms. Every run is a single point at a structure that r²SCAN relaxed in our DFT code, in a cell that a learned potential had quenched. A defect's structure is a minimum from a search about one site. It needn't be the lowest there, nor its charge the stable one. The cell has one defect for about 100 O, and a uniform background cancels any charge. Its O are matched to the perfect film's by the least movement, which also names any vacant site, and a distance from the defect is from the nearest of that site and its H. r²SCAN and LAK are meta-GGAs, and HSE06 is a screened hybrid. A shift is a core electron's binding energy, as XPS sees it, less its element's mean in the perfect cell. An initial-state shift has no hole, and is that of the depth of r²SCAN's 1s level, for the metals too. A shift with the hole comes from the cost in total energy of taking an electron from one atom's O 1s, In 3d, Ga 2p or Zn 2p shell and out of the cell, while the valence electrons relax, without spin, and the atoms and the other core electrons are held. That cost less the 1s level's depth is set against its mean over eight O, or two atoms of that metal, drawn at random from the perfect cell, and the difference is added to the initial-state shift. A defect's cell is aligned with the perfect one on the levels of the half of the atoms that lie furthest from the defect. The atoms described are any hydroxyl's O, the nearest metal to any H on metal and, where electrons are trapped, the nearby metal or pair of metals whose spheres gain most s electrons in r²SCAN. Beside an H, those must also match the metals that hold the electrons in our DFT code. If that leaves no O or no metal, the most changed one is added, which is that within 4 Å whose 1s level the defect moves most, up or down. In, Ga and Zn count as bonded to O within 2.65, 2.35 and 2.5 Å, and to H within 2.45, 2.2 and 2.25, and H to O within 1.3.", "film's_making": "The film is modelled by 8 cubic, periodic and stoichiometric cells of 171 atoms, with no surface and no hydrogen of their own. A learned potential cooled each from a melt, at 10 K/ps from 1,900 to 700 K, at no pressure. r²SCAN relaxed the cells to zero pressure, though a cube keeps a shear stress of about 1 GPa, and aged them: it put a vacancy (neutral, and +2) or a proton at each O, or a hydride beside each metal atom, relaxed, undid that and relaxed again, and kept any form that was over 0.04 eV lower with no O–O or metal–metal bond. A wider search can still find lower ones. A sputtered or ALD film isn't made so, and its structure may differ.", "known_errors": "An initial-state shift can have the wrong sign beside a defect: in our first 450 or so defects, r²SCAN's hole added 0.4 to 1.0 eV at a hydroxyl, and took 0.3 to 1.0 eV from a metal with trapped electrons, 0.2 ± 0.1 from a hydride's metal and 0.1 ± 0.2 from an O beside a vacancy. Beside a charged defect that was alone, with no free carriers, the shifts would be roughly 0.2 eV higher for each positive charge and lower for each negative one, which can be 100% of them, and that isn't added. The few drawn atoms leave the zero of the shifts with a hole unsure by about 0.04 eV, or 8% of a shift of 0.5 eV. In five defects' cells, a cutoff of 600 eV or four k-points moved r²SCAN's shifts by at most 0.01 eV, or 2% of their mean size. Between gases, such shifts were within about 5% of those of PySCF with all electrons, though each metal had only two or three gases. No larger cell was tried, and no second code has repeated a film.", "lab_check": "Against hydroxyls' measured O 1s shifts in eight crystalline hydroxides and oxyhydroxides, r²SCAN's were 14% (0.16 eV) off on average, mostly too small, which passes our bar of 25%. LAK's and HSE06's were 12% off. In amorphous InGaZnO₄, ZnGa₂O₄ and ZnAl₂O₄, seven separations of O 1s from a metal's line, less the same in that metal's own oxide, were 92% (0.23 eV) off in r²SCAN, which misses that bar, though the sources themselves scatter by 0.1 to 0.3 eV. The shifts of metal–metal bonds in GaSe and InSe had the right sign and were 33% too small, but are too few for a test. No shift at a vacancy or a hydride was checked.", "series": "XPS shifts: single H atoms in oxygen vacancies in amorphous In–Ga–Zn oxide (In:Ga:Zn = 2:1:1)", "cell": {"name": "cell 3, site 140", "atoms_with_no_defect": "In36 Ga18 Zn18 O99", "side_Å": 13.0, "film's_density_g/cm³": 6.1}, "charge": "−1", "hydrogen_is": "H on metal", "metals_about_the_vacant_site_in_the_perfect_film": "GaZn2", "atoms_within_4_Å_of_the_defect_or_described_below,_by_their_numbers_in_this_cell,_xyz_in_Å": "the vacant site: 2.93 0.75 0.40; H 170: 0.00 0.00 0.00; Ga 38: -0.63 -0.43 -1.33; Zn 67: 1.59 1.57 0.42; Ga 36: 3.86 1.38 -0.71; O 143: 1.47 -0.03 1.56; Zn 57: 2.65 -1.34 0.85; Zn 56: 4.09 2.70 1.60; Zn 60: 0.10 -1.18 2.38; O 126: 4.18 -0.04 -1.90; O 99: -1.17 0.98 -2.35; O 120: 5.46 1.96 0.31; O 129: -2.26 -1.41 -0.91; O 151: 3.64 1.62 3.08; O 132: 0.13 -1.84 -2.30; O 142: 4.19 -1.37 2.12; O 108: 0.55 2.91 -0.56; O 152: 1.05 2.63 2.16; Ga 39: -0.96 2.69 -1.54; O 78: 3.87 2.77 -2.04; In 21: 1.71 0.97 3.49; Ga 43: 4.52 0.02 3.28; O 131: 3.17 -2.48 -0.60; O 79: -1.33 -2.34 2.14; Zn 55: -2.76 -1.75 1.05; O 102: 3.16 4.18 0.43; O 155: 1.55 -2.66 1.99; Zn 54: -1.33 -3.11 -1.60; O 109: -0.32 0.31 3.72; In 8: 5.16 -1.76 -1.36; O 167: -2.02 2.31 2.23; O 168: 6.38 -1.03 0.18", "about_this_form": ["This form is a minimum in r²SCAN, but not in HSE06. Relaxing it in HSE06 in our DFT code led to another structure, with a move of 0.6 Å. All values here, HSE06's included, are at r²SCAN's structure.", "A wider search in r²SCAN has since found a lower form at this site and charge.", "In r²SCAN this form's highest filled level lies over the conduction edge or within 0.3 eV of it, so in a larger cell the band may take its electrons.", "Its H is bonded as at charge +1, and metals nearby trap the two further electrons. Except in Ga-rich films with no In, such forms nearly always lie over their site's form at +1 in HSE06, even with the Fermi level at the conduction edge."], "atoms": [{"line": "O 1s of atom 143", "is": "the most changed O within 4 Å", "neighbours_(and_how_many_O_each_metal_has)": "Zn at 1.90 Å (4 O), Zn at 1.96 Å (4 O), Zn at 1.97 Å (3 O), In at 2.19 Å (6 O); H at 2.14 Å", "from_the_defect_Å": 2.02, "in_the_perfect_film": "Ga at 1.81 Å (4 O), Zn at 1.93 Å (4 O), Zn at 1.98 Å (4 O)", "moved_from_there_Å": 1.72, "initial-state_shift_in_r²SCAN_eV": -0.42, "of_which_the_change_from_the_perfect_film_eV": -0.47, "shift_with_the_hole_eV": {"r²SCAN": -0.45, "LAK": -0.57, "HSE06": -0.57}}, {"line": "Ga 2p of atom 38", "is": "the nearest metal to an H on metal", "neighbours": "O at 1.83, 1.87 and 1.95 Å; H at 1.53 Å; nearest metal Zn at 2.78 Å", "from_the_defect_Å": 1.53, "in_the_perfect_film": "O at 1.81, 1.83, 1.88 and 1.94 Å; nearest metal Zn at 2.76 Å", "moved_from_there_Å": 0.13, "initial-state_shift_in_r²SCAN_eV": 0.33, "of_which_the_change_from_the_perfect_film_eV": 0.11, "shift_with_the_hole_eV": {"r²SCAN": 0.22, "LAK": 0.2, "HSE06": 0.21}}, {"line": "Ga 2p of atom 36", "is": "a metal with a share of the trapped electrons", "neighbours": "O at 1.88, 1.92 and 1.99 Å; nearest metal Zn at 2.55 Å", "from_the_defect_Å": 1.58, "in_the_perfect_film": "O at 1.82, 1.84, 1.87 and 1.88 Å; nearest metal Zn at 2.78 Å", "moved_from_there_Å": 0.4, "s_electrons_gained_in_r²SCAN": 0.13, "initial-state_shift_in_r²SCAN_eV": -0.09, "of_which_the_change_from_the_perfect_film_eV": -0.04, "shift_with_the_hole_eV": {"r²SCAN": -0.71, "LAK": -0.76, "HSE06": -0.79}}], "other_atoms_within_4_Å": {"columns": "the atom (and its neighbours), its distance from the defect in Å, its initial-state shift in r²SCAN, and the change in that from the perfect film, in eV", "rows": ["Zn 67 (3 O, was 4 O) 1.57 0.28 0.74", "Zn 57 (4 O) 2.15 -0.01 -0.01", "Zn 56 (4 O, was 5 O) 2.57 0.18 0.15", "Zn 60 (4 O) 2.65 -0.10 0.20", "O 126 (In2Ga) 2.74 -0.19 -0.04", "O 99 (InGa2) 2.80 0.24 0.01", "O 120 (InGaZn2) 2.81 -0.31 -0.22", "O 129 (Ga2Zn2) 2.82 0.92 -0.04", "O 151 (InGaZn) 2.91 -0.30 -0.14", "O 132 (InGaZn2) 2.95 0.37 0.03", "O 142 (In2GaZn) 3.01 -0.10 -0.01", "O 108 (InGaZn) 3.01 -0.32 -0.05", "O 152 (In3Zn) 3.19 -0.64 -0.39", "Ga 39 (4 O) 3.25 -0.18 0.06", "O 78 (Ga3) 3.30 0.29 -0.10", "In 21 (6 O, was 5 O) 3.33 -0.54 -0.49", "Ga 43 (5 O) 3.37 -0.42 -0.03", "O 131 (In2Zn2) 3.39 0.22 0.20", "O 79 (InZn2) 3.44 -0.61 0.19", "Zn 55 (4 O) 3.44 -0.33 0.03", "O 102 (InGa2Zn) 3.44 0.06 -0.12", "O 155 (InGaZn2) 3.67 0.04 -0.40", "Zn 54 (4 O) 3.74 0.20 0.03", "O 109 (In3Zn, was In2Zn) 3.75 -0.19 -0.32", "In 8 (5 O) 3.78 0.10 0.14", "O 167 (In2Ga) 3.79 -0.11 -0.08", "O 168 (In3) 3.89 -0.54 -0.02"]}, "initial-state_shifts_in_r²SCAN_of_the_cell's_98_O": {"mean_change_from_the_perfect_film_of_the_18_within_4_Å_eV": -0.11, "greatest_eV": {"here": 0.92, "at_the_same_sites_in_the_perfect_film": 0.96}, "number_over_+0.8_eV": {"here": 1, "at_the_same_sites_in_the_perfect_film": 1}}, "rough_addition_to_the_shifts_beside_the_defect_if_it_were_alone,_with_no_background_or_free_carriers,_as_a_point_charge_in_the_film's_calculated_static_permittivity_eV": -0.19, "mean_seconds_for_one_hole_on_16_vCPUs,_with_the_last_two_starting_from_r²SCAN's_orbitals": {"the start in PBEsol": 236, "r²SCAN": 399, "LAK": 441, "HSE06": 2932}, "run_times": ["r²SCAN ground state, with core levels and field gradients, in VASP, 2 runs (171 atoms): 623 to 816 s each on 16 vCPUs (AMD EPYC, Intel Xeon).", "single points with a core hole in r²SCAN, then LAK, then HSE06, in VASP, 3 runs (171 atoms): 3,743 to 4,309 s each on 16 vCPUs (AMD EPYC).", "LAK ground state, with core levels and field gradients, in VASP (171 atoms): 621 s on 16 vCPUs (AMD EPYC).", "HSE06 ground state, with core levels and field gradients, in VASP (171 atoms): 3,295 s on 16 vCPUs (Intel Xeon)."]}